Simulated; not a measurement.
{"formula": "AgAlS2", "space_group": "Pna2_1", "property": "piezoelectric response", "method": {"name": "r²SCAN, from the Berry phases and stresses of strained cells, the Born charges and the vibrations at Γ, at 0 K", "program": "dft", "known_error": "In our tests of r²SCAN on three crystals like wurtzite, d₃₃ was 2 to 20% from the measured one, and a soft crystal's coefficients, or those whose electrons' and atoms' parts largely cancel, can be much further off."}, "notes": ["The coefficients are the independent ones of one domain, in Voigt's notation, with x along a and y in the plane of a and b. e is for a held strain, and d for a free crystal. Both change sign in the inverted crystal.", "The remaining notes are on the crystal's structure and ground state.", "r²SCAN puts Cu's and Ag's filled d levels too high, so such a compound's gap is typically 0.6 to 1.1 eV too narrow, and can close."], "structure": {"cell": {"a": 6.596, "b": 8.007, "c": 6.456}, "sites": [["Ag", "4a", 0.0853, 0.1262, 0], ["Al", "4a", 0.0702, 0.6255, 0.008], ["S", "4a", 0.0564, 0.6054, 0.6584], ["S", "4a", 0.1012, 0.1437, 0.6075]], "relaxed_in": "r²SCAN", "starting_structure": "a guess, made by putting other elements into another crystal's structure, and relaxing or resizing it with learned potentials"}, "values": {"largest_longitudinal_e_C_per_m2": 0.35, "largest_longitudinal_d_pC_per_N": 5.7, "largest_shear_d_pC_per_N": 9.4, "size_of_hydrostatic_d_pC_per_N": 0.8, "largest_longitudinal_g_mV_m_per_N": 80.4, "largest_thickness_coupling_k2_percent": 1.4, "largest_shear_thickness_coupling_k2_percent": 3.3, "largest_clamped_film_e31f_C_per_m2": 0.35, "largest_harvesting_figure_GPa": 1.8, "e_C_per_m2": {"e15": 0.16, "e24": 0.18, "e31": 0.21, "e32": 0.17, "e33": -0.35}, "d_pC_per_N": {"d15": 9.4, "d24": 8.5, "d31": 3.7, "d32": 2.8, "d33": -5.7}, "elastic_constants_GPa": {"C11": 91.8, "C12": 55.8, "C13": 50.6, "C22": 96.1, "C23": 53.6, "C33": 119, "C44": 20.9, "C55": 17.3, "C66": 19.3}}, "ground_state": {"method": "r²SCAN", "program": "dft", "energy_above_hull_meV_per_atom": 0, "magnetic_order": "none"}, "notes_on_the_results": {"notes": ["The longitudinal e is largest in size along c, at −0.35 C/m². Of that, +0.57 comes from the electrons with the atoms held, and −0.92 from the atoms' shifts.", "A plate's most nearly longitudinal thickness vibration has a coupling k² of up to 1.4%, with the plate's normal along c. Along it, the static permittivity with the cell held is 7.7, and the stiffness against stretching is 119 GPa. A shear thickness vibration's k² is up to 3.3%, with the normal along (x, y, z) = (0.53, 0.00, 0.85). Its motion is along (x, y, z) = (0.91, 0.00, −0.41), with an e of 0.23 C/m² in size and a stiffness at zero field of 24.2 GPa. The static permittivity along that normal is 7.7.", "In a film that its substrate holds in the plane, the transverse coefficient e₃₁,f, which is the charge on its faces for a stretch in the plane, is up to 0.35 C/m² in size, with the film's normal along c. With that normal, e₃₁,f is +0.35 C/m² for a stretch along (x, y, z) = (1.00, 0.00, 0.00), against +0.33 for one across that. Of the +0.35, −0.49 comes from the electrons with the atoms held, and +0.84 from the atoms' shifts, to which the vibration at 413 cm⁻¹ (72% Al and 28% S, by kinetic energy) gives +0.46. The harvesting figure e₃₁,f²/ε is up to 1.8 GPa, with the normal along c, where the film's relative permittivity is 7.8.", "In size, the largest longitudinal d is 5.7 pC/N, along c. The largest voltage coefficient g of a plate with electrodes on its faces, which is d over the free crystal's permittivity, both along its normal, is 80.4 mV m/N, along c. The largest shear coefficient of any cut is 9.4 pC/N in size, with the field along a, and the shear in a plane that contains the field. The hydrostatic coefficient, which is the polarisation that an equal pressure on all sides gives, is 0.8 pC/N in size. For a field along the polar axis, in whichever sense gives the larger result, the least of the three principal strain coefficients is −3.7 pC/N."]}, "run_times": {"this_property": ["r²SCAN DFPT Γ-point phonons, permittivity and Born charges with their ground state (16 atoms, 48 k-points, further k-points of its own for the field's response): 67 s on 16 vCPUs (AMD EPYC).", "r²SCAN single point with Berry-phase polarisation, 7 runs (16 atoms, 48 k-points): 18 to 23 s each on 4 vCPUs (AMD EPYC), summing to 2.4 min.", "Together these used 28 vCPU-minutes."]}}